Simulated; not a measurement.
{"formula": "Al2CO", "space_group": "P-4m2", "property": "lattice thermal conductivity", "of": {"temperature_K": 300}, "method": {"name": "the phonons' Boltzmann equation with three-phonon, four-phonon and isotope scattering, and wave-like tunnelling between branches, on forces from r²SCAN", "program": "The DFT code, phono3py 4.13 and FourPhonon 1.3, with our own scripts for the force constants", "known_error": "In our test of r²SCAN near 300 K on 44 crystals that are bonded in three dimensions, it lay typically 13% above single crystals' measured values and 50% above polycrystals', and one in ten was off by a factor of 2."}, "notes": ["The conductivity is a mean over directions, for the perfect lattice as it is at 0 K, whether or not that survives to this temperature.", "The force constants were fitted to the forces in 128 randomly displaced supercells, with Born charges found by perturbation theory with r²SCAN.", "The strongest bonds set the cubic forces' share, which says little of a loosely held atom.", "The carriers' medians are weighted by the heat that each mode carries, and that of the free path needn't be the product of the other two. These medians follow whichever modes still carry the heat, so more scattering can raise them.", "Branches are counted from the lowest at each wavevector.", "The phonons' mesh has 3,757 wavevectors, and a listed mode's share of the heat is that of all its equivalent wavevectors together. The modes nearest Γ also stand for the longer waves that the mesh misses, so their shares, and those of the lowest frequencies, depend on the mesh.", "The grains' walls are taken to scatter every phonon. The values by axis within one grain include tunnelling.", "The crystal is taken as perfectly ordered, and any mixing of its elements on one kind of site, as in a solid solution, would usually lower the conductivity, and greatly if their masses differ widely.", "Wavevectors q are in the reciprocal axes of the conventional cell.", "The remaining notes are on the crystal's structure and ground state.", "The gap in r²SCAN is typically 20 to 30% too narrow, by our tests."], "values": {"conductivity_W_per_m_K": 51, "conductivity_by_axis_W_per_m_K": {"a": 58, "b": 58, "c": 36}, "isotopically_pure_conductivity_W_per_m_K": 51, "conductivity_in_100_nm_grains_W_per_m_K": 32, "conductivity_by_axis_within_one_100_nm_grain_W_per_m_K": {"a": 35, "b": 35, "c": 24}, "frequency_below_which_heat_is_carried_in_100_nm_grains_cm-1": {"50%": 231, "90%": 367}, "percent_of_heat_by_the_lowest_three_branches_in_100_nm_grains": 70, "lattice_thermal_diffusivity_mm2_per_s": 20, "isochoric_heat_capacity_MJ_per_m3_K": 2.47, "heat_carriers": {"median_free_path_nm": 38, "median_speed_km_per_s": 5.4, "median_lifetime_ps": 6.3, "percent_of_heat_capacity_that_carries_half_the_heat": 5.2}, "frequency_below_which_heat_is_carried_cm-1": {"50%": 184, "90%": 347}, "percent_of_heat_by_frequency_cm-1": {"0 to 50": 6, "50 to 100": 20, "100 to 150": 14, "150 to 200": 14, "200 to 250": 13, "250 to 300": 12, "300 to 350": 10, "350 to 400": 5, "over 400": 4}, "percent_of_heat_by_branch": {"1": 38, "2": 18, "3": 22, "4": 11, "5": 7, "6": 1, "7 to 12": 3}, "modes_that_carry_the_most_heat": [{"branch": 3, "at": "q = (1/17, 0, 0)", "equivalent_wavevectors": 4, "frequency_cm-1": 64, "speed_km_per_s": 10, "lifetime_ps": 86, "percent_of_heat": 3.4}, {"branch": 1, "at": "q = (1/17, 0, 0)", "equivalent_wavevectors": 4, "frequency_cm-1": 33, "speed_km_per_s": 5.5, "lifetime_ps": 260, "percent_of_heat": 3.0}, {"branch": 3, "at": "q = (1/17, 1/17, 0)", "equivalent_wavevectors": 4, "frequency_cm-1": 86, "speed_km_per_s": 10, "lifetime_ps": 51, "percent_of_heat": 1.6}, {"branch": 1, "at": "q = (1/17, 0, 1/13)", "equivalent_wavevectors": 8, "frequency_cm-1": 40, "speed_km_per_s": 4.6, "lifetime_ps": 110, "percent_of_heat": 1.5}, {"branch": 1, "at": "q = (2/17, 1/17, 1/13)", "equivalent_wavevectors": 16, "frequency_cm-1": 82, "speed_km_per_s": 6.6, "lifetime_ps": 32, "percent_of_heat": 1.4}, {"branch": 1, "at": "q = (1/17, 1/17, 1/13)", "equivalent_wavevectors": 8, "frequency_cm-1": 51, "speed_km_per_s": 5.8, "lifetime_ps": 69, "percent_of_heat": 1.3}, {"branch": 3, "at": "q = (1/17, 0, 1/13)", "equivalent_wavevectors": 8, "frequency_cm-1": 92, "speed_km_per_s": 11, "lifetime_ps": 16, "percent_of_heat": 1.2}, {"branch": 2, "at": "q = (1/17, 0, 1/13)", "equivalent_wavevectors": 8, "frequency_cm-1": 54, "speed_km_per_s": 6.2, "lifetime_ps": 36, "percent_of_heat": 0.9}], "heat_capacity_weighted_anharmonic_linewidth_percent_of_frequency": 0.68, "cubic_forces_at_classical_thermal_displacements_percent_of_harmonic": 14, "four_phonon_percent_of_heat_carrying_phonons_scattering": 6, "tunnelling_percent_of_conductivity": 0}, "structure": {"cell": {"a": 3.274, "c": 4.141}, "sites": [["Al", "2g", 0, 0.5, 0.2393], ["C", "1a", 0, 0, 0], ["O", "1c", 0.5, 0.5, 0.5]], "relaxed_in": "r²SCAN", "starting_structure": "a calculated one from the Open Quantum Materials Database"}, "ground_state": {"method": "r²SCAN", "program": "dft", "energy_above_hull_meV_per_atom": 100, "magnetic_order": "none"}, "notes_on_the_results": {"notes": ["The conductivity would be 8% higher without four-phonon scattering, and 5% lower in the relaxation-time approximation.", "Our own correction for the longest sound waves, which phono3py's mesh samples poorly, gives 7% of the conductivity.", "By the fitted force constants, the lowest optical mode at Γ is 308 cm⁻¹, moving the atoms mostly perpendicular to c, with 91% of its kinetic energy on Al; and the lowest mode of the waves that double the cell, at R, is 124 cm⁻¹, with 58% of its kinetic energy on Al, 22% on O and 21% on C. A mode can be low because its atoms are heavy, so these shares needn't show which atom is held most loosely.", "A separate calculation of its harmonic spectrum, by frozen waves, found no imaginary mode at its own wavevectors.", "The remaining notes are on the crystal's structure and ground state.", "Another structure of this formula, one from the Materials Project in space group Pna2_1, lies 19 meV per atom below the crystal."]}, "run_times": {"this_property": ["Drawing of randomly displaced supercells: 1 s on 4 vCPUs (AMD EPYC).", "r²SCAN single point, 126 runs: from 4 s (16 atoms, 3×3×3 k-mesh) to 16 s (32 atoms, 18 k-points) on 4 vCPUs (AMD EPYC), summing to 15 min.", "r²SCAN single point, 6 runs (32 atoms): from 5 s (3×3×3 k-mesh) to 8 s (48 k-points) on 16 vCPUs (AMD EPYC), summing to 40 s.", "r²SCAN DFPT permittivity and Born charges with their ground state (4 atoms, 320 k-points, further k-points of its own for the field's response): 17 s on 4 vCPUs (AMD EPYC).", "phono3py and FourPhonon, phonon Boltzmann transport with three-phonon scattering and randomly sampled four-phonon processes, after a fit of force constants to given forces (4 atoms, 3,757 three-phonon q-points): 2.3 min on 16 vCPUs (Intel Xeon).", "Together these used 1.8 vCPU-hours."]}}